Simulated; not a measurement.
{"series": "Permittivity and gap: a (hkl) superlattice of anatase TiO₂ and SiO₂, with 1 and 1 planes of cations in turn, stress-free", "what_changes": "the layers' plane", "about": "These values are gathered from the members' own records, and the series may have further members that aren't given here. A pair of members is compared in the methods that have both. The methods disagree on it if two put it in opposite orders, each by more than any stated margin, and it's otherwise too close to tell if one is within that margin. Signs are counted likewise. A percentage is null where the mean size is within the margin. Agreement between methods doesn't show that they're right.", "quantities": [{"quantity": "1000 over the static permittivity normal to the layers", "methods_and_checks": ["DFT in VASP at 0 K, in small ordered cells, from structures that the learned potential PET-MAD proposed. Each functional has its own relaxations. A ferroelectric cell's permittivity is that of one frozen domain. So a dopant or strain that makes it more polar can lower it here, and yet raise it at room temperature, by bringing the Curie point nearer. No such permittivity has a check against measurements. Of the checks against measurements that bear on such cells, r²SCAN+rVV10 passed 1 and missed 2, as the members' records say. None was of a superlattice."], "members": [{"member": "(001)", "r²SCAN+rVV10": 84.9, "PBEsol": 83.8, "LDA": 85.3}, {"member": "(100)", "r²SCAN+rVV10": 65.5, "PBEsol": 65.4, "LDA": 69.8}], "agreement": {"margin": 0.7, "all methods": {"on_each_member's_sign": {"agree": 2, "disagree": 0}, "on_each_pair's_order": {"agree": 1, "disagree": 0}}, "PBEsol against r²SCAN+rVV10": {"on_each_member's_sign": {"agree": 2, "disagree": 0}, "on_each_pair's_order": {"agree": 1, "disagree": 0}, "mean_difference": -0.6, "mean_absolute_difference_as_percent_of_the_mean_size": 0.8, "mean_absolute_difference_in_changes_between_members_as_percent_of_their_mean_size": 5.2}, "LDA against r²SCAN+rVV10": {"on_each_member's_sign": {"agree": 2, "disagree": 0}, "on_each_pair's_order": {"agree": 1, "disagree": 0}, "mean_difference": 2.35, "mean_absolute_difference_as_percent_of_the_mean_size": 3.1, "mean_absolute_difference_in_changes_between_members_as_percent_of_their_mean_size": 20.1}}}, {"quantity": "1000 over the mean static permittivity", "methods_and_checks": ["DFT in VASP at 0 K, in small ordered cells, from structures that the learned potential PET-MAD proposed. Each functional has its own relaxations. A ferroelectric cell's permittivity is that of one frozen domain. So a dopant or strain that makes it more polar can lower it here, and yet raise it at room temperature, by bringing the Curie point nearer. No such permittivity has a check against measurements. Of the checks against measurements that bear on such cells, r²SCAN+rVV10 passed 1 and missed 2, as the members' records say. None was of a superlattice."], "members": [{"member": "(001)", "r²SCAN+rVV10": 69.0, "PBEsol": 68.6, "LDA": 72.2}, {"member": "(100)", "r²SCAN+rVV10": 70.3, "PBEsol": 69.0, "LDA": 73.1}], "agreement": {"margin": 0.6, "all methods": {"on_each_member's_sign": {"agree": 2, "disagree": 0}, "on_each_pair's_order": {"agree": 0, "disagree": 0, "too_close_to_tell": 1}}, "PBEsol against r²SCAN+rVV10": {"on_each_member's_sign": {"agree": 2, "disagree": 0}, "on_each_pair's_order": {"agree": 0, "disagree": 0, "too_close_to_tell": 1}, "mean_difference": -0.85, "mean_absolute_difference_as_percent_of_the_mean_size": 1.2, "mean_absolute_difference_in_changes_between_members_as_percent_of_their_mean_size": 69.2}, "LDA against r²SCAN+rVV10": {"on_each_member's_sign": {"agree": 2, "disagree": 0}, "on_each_pair's_order": {"agree": 1, "disagree": 0}, "mean_difference": 3.0, "mean_absolute_difference_as_percent_of_the_mean_size": 4.3, "mean_absolute_difference_in_changes_between_members_as_percent_of_their_mean_size": 30.8}}}, {"quantity": "the permittivity between fields of ±1 MV/cm normal to the layers", "methods_and_checks": ["DFT in VASP at 0 K, in small ordered cells, from structures that the learned potential PET-MAD proposed. Each functional has its own relaxations. Of the checks against measurements that bear on such cells, r²SCAN+rVV10 passed none and missed 1, as the members' records say. None was of a superlattice."], "members": [{"member": "(001)", "r²SCAN+rVV10": 11.8, "PBEsol": 11.9, "LDA": 11.7}, {"member": "(100)", "r²SCAN+rVV10": 15.3, "PBEsol": 15.3, "LDA": 14.3}], "agreement": {"margin": 0.4, "all methods": {"on_each_member's_sign": {"agree": 2, "disagree": 0}, "on_each_pair's_order": {"agree": 1, "disagree": 0}}, "PBEsol against r²SCAN+rVV10": {"on_each_member's_sign": {"agree": 2, "disagree": 0}, "on_each_pair's_order": {"agree": 1, "disagree": 0}, "mean_difference": 0.05, "mean_absolute_difference_as_percent_of_the_mean_size": 0.4, "mean_absolute_difference_in_changes_between_members_as_percent_of_their_mean_size": 2.9}, "LDA against r²SCAN+rVV10": {"on_each_member's_sign": {"agree": 2, "disagree": 0}, "on_each_pair's_order": {"agree": 1, "disagree": 0}, "mean_difference": -0.55, "mean_absolute_difference_as_percent_of_the_mean_size": 4.1, "mean_absolute_difference_in_changes_between_members_as_percent_of_their_mean_size": 25.7}}}, {"quantity": "the gap, in eV", "methods_and_checks": ["DFT in VASP at 0 K, in small ordered cells, from structures that the learned potential PET-MAD proposed. Each functional has its own relaxations, but for the hybrids and any G₀W₀, which are on the r²SCAN+rVV10 structures. Of the checks against measurements that bear on such cells, HSE06 passed 1 and missed none, as the members' records say. None was of a superlattice."], "members": [{"member": "(001)", "r²SCAN+rVV10": 2.45, "PBEsol": 2.15, "LDA": 2.16, "HSE06": 3.65, "dielectric-dependent hybrid": 3.94}, {"member": "(100)", "r²SCAN+rVV10": 2.59, "PBEsol": 2.22, "LDA": 2.19, "HSE06": 3.84, "dielectric-dependent hybrid": 4.15}], "agreement": {"margin": 0.02, "all methods": {"on_each_member's_sign": {"agree": 2, "disagree": 0}, "on_each_pair's_order": {"agree": 1, "disagree": 0}}, "PBEsol against r²SCAN+rVV10": {"on_each_member's_sign": {"agree": 2, "disagree": 0}, "on_each_pair's_order": {"agree": 1, "disagree": 0}, "mean_difference": -0.335, "mean_absolute_difference_as_percent_of_the_mean_size": 13.3, "mean_absolute_difference_in_changes_between_members_as_percent_of_their_mean_size": 50.0}, "LDA against r²SCAN+rVV10": {"on_each_member's_sign": {"agree": 2, "disagree": 0}, "on_each_pair's_order": {"agree": 1, "disagree": 0}, "mean_difference": -0.345, "mean_absolute_difference_as_percent_of_the_mean_size": 13.7, "mean_absolute_difference_in_changes_between_members_as_percent_of_their_mean_size": 78.6}, "HSE06 against r²SCAN+rVV10": {"on_each_member's_sign": {"agree": 2, "disagree": 0}, "on_each_pair's_order": {"agree": 1, "disagree": 0}, "mean_difference": 1.22, "mean_absolute_difference_as_percent_of_the_mean_size": 48.6, "mean_absolute_difference_in_changes_between_members_as_percent_of_their_mean_size": 35.7}, "dielectric-dependent hybrid against r²SCAN+rVV10": {"on_each_member's_sign": {"agree": 2, "disagree": 0}, "on_each_pair's_order": {"agree": 1, "disagree": 0}, "mean_difference": 1.53, "mean_absolute_difference_as_percent_of_the_mean_size": 60.5, "mean_absolute_difference_in_changes_between_members_as_percent_of_their_mean_size": 50.0}}}]}